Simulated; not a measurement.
{"formula": "La3Y2ScTe6", "space_group": "C2/m", "property": "relaxed structure and formation energy", "method": {"name": "r²SCAN+rVV10", "program": "dft"}, "notes": ["A learned potential took the relaxation's first steps, and DFT finished it. No distortion of lower symmetry was looked for, except any that an order of spins or orbitals brings, so the crystal may be unstable against one.", "The values with spin–orbit coupling rest on a further run, with no atom moved. All the others leave it out.", "The hull is built from a list of measured and predicted phases of these elements, in the same method. Most of those were relaxed by a learned potential and then loosely by DFT, which in a few left the potential's cell as it was.", "In our tests the cohesive energies of 22 transition metals missed by 0.4 eV per atom on average, and a compound carries its elements' errors in proportion.", "The states at the Fermi level are averaged over about 0.1 eV.", "A label such as La1 counts that element's sites, in the structure's order.", "Our list of phases has no other structure of this formula, so none was compared."], "structure": {"cell": {"a": 19.359, "b": 4.396, "c": 8.898, "beta": 104.31}, "sites": [["La", "2a", 0, 0, 0], ["La", "4i", 0.3301, 0, 0.6642], ["Y", "4i", 0.3337, 0, 0.1672], ["Sc", "2c", 0, 0, 0.5], ["Te", "4i", 0.1576, 0, 0.5899], ["Te", "4i", 0.1703, 0, 0.0741], ["Te", "4i", 0.498, 0, 0.2697]], "relaxed_in": "r²SCAN+rVV10", "before_relaxation": {"source": "a calculated one from the Alexandria database", "space_group": "C2/m", "cell": {"a": 19.418, "b": 4.409, "c": 8.952, "beta": 104.26}, "sites": [["La", "2a", 0, 0, 0], ["La", "4i", 0.3298, 0, 0.6639], ["Y", "4i", 0.3335, 0, 0.1667], ["Sc", "2c", 0, 0, 0.5], ["Te", "4i", 0.1576, 0, 0.5896], ["Te", "4i", 0.1701, 0, 0.0748], ["Te", "4i", 0.4983, 0, 0.2695]]}}, "values": {"formation_energy_eV_per_atom": -1.647, "energy_above_hull_meV_per_atom": 27, "cohesive_energy_eV_per_atom": 5.03, "band_gap_eV": 0.0, "states_at_fermi_level_per_eV_per_atom": 0.66, "unenhanced_sommerfeld_coefficient_mJ_per_K2_per_mol_of_atoms": 1.55, "density_g_per_cm3": 6.36, "volume_Å3_per_atom": 30.57, "magnetic_order": "none", "formation_energy_with_spin_orbit_eV_per_atom": -1.639, "band_gap_with_spin_orbit_eV": 0.0, "states_at_fermi_level_with_spin_orbit_per_eV_per_atom": 0.66, "dimensions_of_bonding": 3, "is_polar": false, "nearest_neighbours_Å": {"Sc–Te": 2.96, "Y–Te": 3.06, "La–Te": 3.2}, "neighbours": {"La1": "6 Te (2 at 3.20 and 4 at 3.26 Å) [LaTe₆ octahedron, angles 85 to 95°]", "La2": "6 Te (4 at 3.20, 1 at 3.23 and 1 at 3.24 Å) [LaTe₆ octahedron, angles 83 to 96°]", "Y": "6 Te (5 at 3.06 and 1 at 3.09 Å) [YTe₆ octahedron, angles 85 to 94°]", "Sc": "6 Te (2 at 2.96 and 4 at 3.00 Å) [ScTe₆ octahedron, angles 86 to 94°]", "Te1": "1 Sc at 2.96 Å, 2 Y at 3.06 Å and 3 La (2 at 3.20 and 1 at 3.24 Å)", "Te2": "3 Y at 3.06 Å and 3 La at 3.20 Å", "Te3": "2 Sc at 3.00 Å, 1 Y at 3.09 Å and 3 La (1 at 3.23 and 2 at 3.26 Å)"}, "lowest_mixture_of_other_formulas": [{"formula": "LaTe", "space_group": "Fm-3m", "share_of_atoms": 0.5, "formation_energy_eV_per_atom": -1.842, "structure_is_from": "the Materials Project"}, {"formula": "YTe", "space_group": "P6_3/mmc", "share_of_atoms": 0.333, "formation_energy_eV_per_atom": -1.578, "structure_is_by_analogy": true}, {"formula": "ScTe", "space_group": "P6_3/mmc", "share_of_atoms": 0.167, "formation_energy_eV_per_atom": -1.363, "structure_is_from": "the Materials Project"}], "energy_above_that_mixture_meV_per_atom": 27}, "notes_on_the_results": {"notes": ["Through its 6 Te, La1 shares edges with 6 La, 4 Y and 2 Sc, and corners with 2 Y and 4 Sc. Through its 6 Te, La2 shares edges with 6 La, 4 Y and 2 Sc, and corners with 5 Y and 1 Sc. Through its 6 Te, Y shares edges with 6 La, 4 Y and 2 Sc, and corners with 6 La. Through its 6 Te, Sc shares edges with 6 La, 4 Y and 2 Sc, and corners with 6 La.", "The formation energy is relative to double hcp La, hcp Y (ferromagnetic in r²SCAN+rVV10, unlike the real metal; the moments lower that metal by about 40 meV per Y atom), hcp Sc (ferromagnetic in r²SCAN+rVV10, unlike the real metal; the moments lower that metal by about 40 meV per Sc atom) and trigonal Te.", "The YTe in the mixture lies 35 meV per atom below a measured form, which is in space group Fm-3m (COD 9008769).", "No lower state came from starting with parallel or opposed spins."], "on_the_method": {"known_error": "On compounds with a large volume per atom in our tests, it missed measured formation enthalpies by 0.06 eV per atom and volumes by 1.7% on average. Its competing phases and elements may have used any of our builds. Put on one zero, their energies agreed within 0.13 meV per atom in nine of ten, but about one magnetic run in fifty ended in another state."}}, "run_times": {"relaxation_and_ground_state": ["The learned potential PET-MAD, first guess at the structure, which DFT may not use (12 atoms): 13 s on 4 vCPUs (AMD EPYC).", "r²SCAN+rVV10 single point (12 atoms, 24 k-points, spin-polarised): 24 s on 4 vCPUs (AMD EPYC).", "r²SCAN+rVV10 single point, 11 runs: from 8 s (12 atoms, 96 k-points, light settings) to 54 s (24 atoms, 60 k-points, spin-polarised, light settings) on 16 vCPUs (AMD EPYC), summing to 3.9 min.", "r²SCAN+rVV10 relaxation, 2 runs (12 atoms): 31 s (120 k-points, 5 steps) and 34 s (288 k-points, 4 steps) on 16 vCPUs (AMD EPYC).", "r²SCAN+rVV10 single point with band energies (12 atoms, 135 k-points, bands at 196 k-points): 23 s on 16 vCPUs (AMD EPYC).", "r²SCAN+rVV10 single point with density of states (12 atoms, 80 k-points, 640-point k-mesh for the density of states): 28 s on 16 vCPUs (AMD EPYC).", "r²SCAN+rVV10+SOC single point with density of states (12 atoms, 80 k-points, 640-point k-mesh for the density of states): 93 s on 16 vCPUs (AMD EPYC).", "Together these used 2.0 vCPU-hours."]}}